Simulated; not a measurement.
{"formula": "Tl4SiSe4", "space_group": "C2/c", "property": "refractive index and optical absorption", "method": {"name": "r²SCAN+rVV10 by independent particles, moved to HSE06's gap, without excitons, local fields, phonons or spin–orbit coupling", "program": "dft", "known_error": "In our tests on 54 crystals with direct gaps over 1.2 eV, it missed the refractive index measured below the gap by 3% on average, while Abbe numbers were about a quarter too high, and absorption near the edge was often only half the measured."}, "notes": ["If p, d or f levels of Tl form a band edge, spin–orbit coupling mixes them, which can brighten a weak or forbidden transition, though not one that parity forbids, and can shrink the spread between polarisations.", "The onsets share the error of HSE06's gap. In our tests on 56 compounds of Tl, Pb or Bi, HSE06 without spin–orbit coupling missed the measured gap by 0.5 eV on average, and was usually too wide.", "Coordinates of k are in the reciprocal axes of the conventional cell.", "The remaining notes are on the crystal's structure and ground state.", "The gap in r²SCAN+rVV10 is typically 20 to 30% too narrow, by our tests.", "With spin–orbit coupling a gap in r²SCAN+rVV10 is usually too narrow, so it needn't be nearer the real one than the gap without."], "caution": "Some of these results are doubtful; see the notes after them.", "structure": {"cell": {"a": 11.65, "b": 7.296, "c": 24.873, "beta": 99.76}, "sites": [["Tl", "4a", 0, 0, 0], ["Tl", "4e", 0, 0.1673, 0.25], ["Tl", "8f", 0.1096, 0.2202, 0.8209], ["Tl", "8f", 0.1916, 0.4606, 0.5006], ["Tl", "8f", 0.1914, 0.1303, 0.6648], ["Si", "8f", 0.063, 0.3786, 0.1235], ["Se", "8f", 0.0165, 0.3528, 0.5768], ["Se", "8f", 0.0981, 0.1987, 0.3811], ["Se", "8f", 0.1496, 0.4557, 0.2097], ["Se", "8f", 0.1953, 0.2238, 0.083]], "relaxed_in": "r²SCAN+rVV10", "starting_structure": "a calculated one from the Materials Project"}, "values": {"refractive_index_at_long_wavelengths": 3.05, "electronic_permittivity": 9.28, "refractive_index_at_589_nm": 3.8, "refractive_index_at_589_nm_by_polarisation": {"along a": 3.66, "along b": 3.82, "perpendicular to the ab plane": 3.93}, "birefringence_at_long_wavelengths": 0.088, "birefringence_at_589_nm": 0.273, "abbe_number": null, "onset_of_direct_absorption_at_1_per_μm_eV": 1.99, "onset_above_band_gap_eV": 0.26, "onset_of_direct_absorption_at_10_per_μm_eV": 2.38, "direct_absorption_at_589_nm_per_μm": 1.9, "efficiency_of_an_ideal_solar_cell_0.5_μm_thick_by_direct_absorption_percent": 18.9}, "ground_state": {"method": "r²SCAN+rVV10", "program": "dft", "energy_above_hull_meV_per_atom": 0, "magnetic_order": "none"}, "notes_on_the_results": {"notes": ["Every transition is moved up by 0.24 eV, which makes the least direct gap 1.97 eV, as in HSE06. The band gap in HSE06 is 1.74 eV, and without phonons nothing is absorbed between the two.", "The transition across r²SCAN+rVV10's least direct gap, at the zone-boundary point k = (0.5, 0.5, 0), is weak: its Kane energy 2|p|²/m is 0.88 eV, as a mean over polarisations. The first transition at that point whose mean Kane energy is 1 eV or more lies 0.73 eV higher.", "Some polarisation reaches 1 per μm at 1.97 eV, and at 2.12 eV all of them do, a spread of 0.15 eV. The first polarisation lies at 9° from a and the last at 35° from c, 73° apart.", "Up to 9 eV, the mean ε₂, smoothed by 0.1 eV, has a peak of 14 at 3.5 eV.", "Light of 589 nm lies above the direct gap, so the index there is the real part of a complex one, which we haven't tested and which can change fast with the wavelength. The mean index rises by 0.5429 from 656 to 486 nm, for an Abbe number of 5.2, which doesn't count, since the crystal absorbs at or near those wavelengths.", "Sunlight (AM1.5G) offers 21.5 mA/cm² above the band gap of 1.74 eV, of which a film 500 nm thick on a mirror, with no reflection at its front, absorbs 14.4 by direct transitions. With only the radiative loss of a perfect absorber with that gap, a film's efficiency would be 18.9%.", "Spin–orbit coupling, which is left out, narrows the least direct gap by 0.22 eV, and may move the onsets by as much. The absorption at 589 nm could then be much stronger.", "The remaining notes are on the crystal's structure and ground state.", "The ground state's band edges weren't searched for again with spin–orbit coupling, so its gap with that may be too wide."]}, "run_times": {"this_property": ["HSE06 single point with band energies (36 atoms, 9 k-points, bands at 7 k-points): 76 s on 32 vCPUs (Intel Xeon).", "r²SCAN+rVV10 single point with independent-particle optics (36 atoms, 16 k-points, 423 bands, k·p interpolation between the k-points): 2.3 min on 16 vCPUs (Intel Xeon).", "r²SCAN+rVV10 single point with independent-particle optics (36 atoms, 16 k-points, 1 k-point for the optics, 66 empty bands): 67 s on 16 vCPUs (Intel Xeon).", "Together these used 95 vCPU-minutes."]}}